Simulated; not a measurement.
{"material": "amorphous Mg₀.₇Hf₀.₃O₀.₉₅N₀.₂₄ on Si", "family": "amorphous insulators on silicon, germanium and other cubic channels", "design": {"channel": "Si", "host": "Mg", "guest": "Hf", "share": 0.3, "nitrogen": 0.2}, "what": "one periodic stack of amorphous Mg₀.₇Hf₀.₃O₀.₉₅N₀.₂₄ and Si(001), with two interfaces", "formula": "Hf19Mg44N18O71Si88", "method": "A stack is periodic, with two abrupt interfaces on Si(001), and has no native oxide, interlayer, hydrogen or fixed charge. The insulator has just enough extra anions to take the electrons of the faces' cut bonds. The insulator was melted and quenched between the faces by the learned potential PET-MAD, with every mass set to 25 u, under restraints that keep the channel whole, its back bonds free of anions, the anions apart and the film unpolarised. Then r²SCAN relaxed it for up to about eight steps at one k-point, with the channel's inner planes held, and lined up the two sides by the potentials at their atoms. The insulator's edges are medians over 6 cells of the glass alone, which PET-MAD quenched and r²SCAN relaxed. They are from PBE0 with 1/ε∞ of exact exchange, in one snapshot of PET-MAD's zero-point and 300 K vibrations. The channel's edges are HSE06's at r²SCAN's lattice, with the valence edge raised as spin–orbit coupling raises r²SCAN's. The code is our DFT code, but for the channel's lattice and spin–orbit shift and the glass's ε∞, which are VASP's.", "check_against_measurements": {"summary": "This method failed its check, against internal photoemission from one group on 12 channels and photoemission from seven groups on silicon. Between channels, a change in the insulator's conduction edge over the channel's valence edge was 0.68 eV off (root mean square), where 0.5 was allowed and predicting no change gives 0.70. A change of insulator was 0.69 eV off for electrons, against 0.64, and 0.87 for holes, against 0.92. Without silica, both were about twice as far off as predicting no change. Against internal photoemission, the conduction edges of insulators other than silica lay 0.5 eV too low on silicon, on average, and 0.5 eV too high on germanium. Barriers for holes were 0.7 eV too high on average, and Al₂O₃'s and HfO₂'s on silicon 0.9 to 2.3 eV too high. Nine of the alloy channels weren't compared, SiGe among them. The channel's gap, which the barrier for electrons subtracts, is unchecked, as are the density, the permittivity and the bonds.", "properties": {}}, "caveats": ["The potential feels no long-range field, and it sets where the ions near the interface end up, and so the interface's dipole. Melting eight pairs again in r²SCAN moved their mean barriers by up to 0.7 eV, and the standard errors leave that out.", "A stack has a gap if r²SCAN gives it over 0.3 eV at its one k-point. The others are averaged in, and the mean is unsound if they are the majority.", "By our own rule, a cell is partly crystallised if its cations' strongest Bragg peak is over half a perfect crystal's. Glassy ones have 0.15 to 0.4 of it, and some lie between.", "The hybrid's gaps of these glasses can miss those of real films by about 2 eV either way. Silica's is 9.9 eV against a measured 8.9 (Afanas'ev and Stesmans, 2000)."], "against_photoemission": "This very pair wasn't compared. In the check's MgO on Si, the insulator's conduction edge over the channel's valence edge is 0.80 eV below one group's measured value, and the barrier for holes is 0.31 eV above what follows from that group's gap of the insulator. Nitrogen moves the valence edge, and this design may miss by another amount.", "this_stack": {"electron_barrier_ev": 0.994, "hole_barrier_ev": 2.536, "r2scan_gap_at_one_k_point_ev": 1.262}, "mean_of_all_stacks": {"electron_barrier_ev": 1.097, "hole_barrier_ev": 2.432, "percent_with_a_gap": 90.0}, "partly_crystallised": false, "strongest_bragg_peak_of_the_cations": 0.198, "mean_atom_of_the_channel_faces": {"bonds_to_insulator_anions": 2.0, "bonds_to_insulator_cations": 0.125, "bonds_along_the_face": 0.0, "share_with_under_four_bonds": 0.0}, "largest_force_left_ev_angstrom": 0.057, "quench_ps": 13.8, "structure_from_learned_potential": {"lattice_angstrom": [[10.88, 0.0, 0.0], [0.0, 10.88, 0.0], [0.0, 0.0, 31.498]], "sites_fractional": [["Si", 0.9709, 0.0103, 0.4311], ["Si", 0.2799, 0.2818, 0.4353], ["Si", 0.0009, 0.4814, 0.4294], ["Si", 0.2647, 0.7919, 0.4336], ["Si", 0.4965, 0.99, 0.431], ["Si", 0.7834, 0.2796, 0.4302], ["Si", 0.478, 0.4839, 0.4349], ["Si", 0.7778, 0.7756, 0.4348], ["Si", 0.1393, 0.3764, 0.3861], ["Si", 0.3771, 0.1296, 0.3914], ["Si", 0.1214, 0.8927, 0.3903], ["Si", 0.3652, 0.6273, 0.3926], ["Si", 0.6291, 0.387, 0.3914], ["Si", 0.8692, 0.1347, 0.3833], ["Si", 0.628, 0.8692, 0.3895], ["Si", 0.8828, 0.6292, 0.3918], ["Si", 0.0068, 0.2532, 0.3442], ["Si", 0.2518, 0.0073, 0.3462], ["Si", 0.0052, 0.7543, 0.3471], ["Si", 0.2528, 0.5073, 0.3442], ["Si", 0.5054, 0.2538, 0.3476], ["Si", 0.7465, 0.9988, 0.3447], ["Si", 0.4976, 0.7456, 0.3474], ["Si", 0.7538, 0.5077, 0.3467], ["Si", 0.125, 0.125, 0.3022], ["Si", 0.375, 0.375, 0.3022], ["Si", 0.125, 0.625, 0.3022], ["Si", 0.375, 0.875, 0.3022], ["Si", 0.625, 0.125, 0.3022], ["Si", 0.875, 0.375, 0.3022], ["Si", 0.625, 0.625, 0.3022], ["Si", 0.875, 0.875, 0.3022], ["Si", 0.0, 0.0, 0.2591], ["Si", 0.25, 0.25, 0.2591], ["Si", 0.0, 0.5, 0.2591], ["Si", 0.25, 0.75, 0.2591], ["Si", 0.5, 0.0, 0.2591], ["Si", 0.75, 0.25, 0.2591], ["Si", 0.5, 0.5, 0.2591], ["Si", 0.75, 0.75, 0.2591], ["Si", 0.125, 0.375, 0.2159], ["Si", 0.375, 0.125, 0.2159], ["Si", 0.125, 0.875, 0.2159], ["Si", 0.375, 0.625, 0.2159], ["Si", 0.625, 0.375, 0.2159], ["Si", 0.875, 0.125, 0.2159], ["Si", 0.625, 0.875, 0.2159], ["Si", 0.875, 0.625, 0.2159], ["Si", 0.0, 0.25, 0.1727], ["Si", 0.25, 0.0, 0.1727], ["Si", 0.0, 0.75, 0.1727], ["Si", 0.25, 0.5, 0.1727], ["Si", 0.5, 0.25, 0.1727], ["Si", 0.75, 0.0, 0.1727], ["Si", 0.5, 0.75, 0.1727], ["Si", 0.75, 0.5, 0.1727], ["Si", 0.125, 0.125, 0.1295], ["Si", 0.375, 0.375, 0.1295], ["Si", 0.125, 0.625, 0.1295], ["Si", 0.375, 0.875, 0.1295], ["Si", 0.625, 0.125, 0.1295], ["Si", 0.875, 0.375, 0.1295], ["Si", 0.625, 0.625, 0.1295], ["Si", 0.875, 0.875, 0.1295], ["Si", 0.0046, 0.9947, 0.0844], ["Si", 0.2445, 0.2562, 0.0862], ["Si", 0.9989, 0.4993, 0.0835], ["Si", 0.2446, 0.7537, 0.0835], ["Si", 0.4968, 0.0034, 0.0852], ["Si", 0.7532, 0.2471, 0.0841], ["Si", 0.4994, 0.5, 0.0873], ["Si", 0.7468, 0.7505, 0.0869], ["Si", 0.1147, 0.3649, 0.0379], ["Si", 0.3751, 0.1395, 0.044], ["Si", 0.1235, 0.8751, 0.035], ["Si", 0.3729, 0.6223, 0.0437], ["Si", 0.62, 0.3742, 0.0437], ["Si", 0.8852, 0.1206, 0.0402], ["Si", 0.6165, 0.8685, 0.0429], ["Si", 0.8677, 0.6272, 0.0423], ["Si", 0.0241, 0.2117, 0.9875], ["Si", 0.2437, 0.0355, 0.9983], ["Si", 0.9649, 0.76, 0.9927], ["Si", 0.2693, 0.4752, 0.0027], ["Si", 0.4859, 0.2738, 0.9954], ["Si", 0.7672, 0.9726, 0.0042], ["Si", 0.5112, 0.7219, 0.9974], ["Si", 0.7211, 0.5168, 0.0012], ["O", 0.0695, 0.4061, 0.6334], ["O", 0.4555, 0.6247, 0.7366], ["Mg", 0.4084, 0.262, 0.6827], ["O", 0.3967, 0.1558, 0.7421], ["O", 0.6506, 0.3818, 0.799], ["O", 0.6008, 0.262, 0.55], ["N", 0.8985, 0.836, 0.7396], ["Mg", 0.0183, 0.0962, 0.7431], ["Hf", 0.4946, 0.7533, 0.7836], ["O", 0.8409, 0.083, 0.7099], ["O", 0.0952, 0.2057, 0.8699], ["O", 0.1187, 0.8806, 0.6455], ["Mg", 0.3011, 0.5302, 0.7555], ["O", 0.7544, 0.7337, 0.4841], ["O", 0.4596, 0.7552, 0.9497], ["Mg", 0.8099, 0.699, 0.7753], ["Mg", 0.1538, 0.0692, 0.6625], ["Mg", 0.4623, 0.9819, 0.6492], ["O", 0.5074, 0.0208, 0.5892], ["N", 0.662, 0.5926, 0.679], ["Mg", 0.0184, 0.8069, 0.8579], ["N", 0.3502, 0.6215, 0.6409], ["O", 0.2593, 0.6943, 0.7882], ["O", 0.7539, 0.2561, 0.8833], ["O", 0.5065, 0.4818, 0.8897], ["O", 0.3066, 0.2861, 0.5668], ["Mg", 0.1986, 0.5353, 0.6686], ["Mg", 0.5504, 0.5124, 0.8298], ["Hf", 0.7646, 0.8987, 0.9093], ["Hf", 0.2817, 0.8504, 0.8388], ["N", 0.5535, 0.2266, 0.9503], ["Mg", 0.5253, 0.0413, 0.9414], ["O", 0.7379, 0.2197, 0.4757], ["O", 0.733, 0.7141, 0.5672], ["N", 0.9811, 0.6831, 0.9467], ["N", 0.9734, 0.3488, 0.5519], ["Mg", 0.4877, 0.0213, 0.8463], ["O", 0.2755, 0.0265, 0.5317], ["O", 0.8028, 0.3475, 0.6865], ["Hf", 0.9316, 0.2601, 0.6506], ["Mg", 0.5568, 0.2253, 0.4903], ["Mg", 0.1342, 0.6349, 0.5117], ["Hf", 0.9816, 0.7961, 0.6805], ["O", 0.3232, 0.109, 0.6461], ["O", 0.7435, 0.4732, 0.513], ["Mg", 0.2335, 0.129, 0.9086], ["Hf", 0.7451, 0.2333, 0.8209], ["O", 0.9335, 0.2607, 0.9496], ["Mg", 0.5292, 0.2883, 0.889], ["O", 0.0479, 0.1355, 0.6135], ["O", 0.4192, 0.8623, 0.6966], ["Hf", 0.2244, 0.3161, 0.8351], ["O", 0.5197, 0.5272, 0.5636], ["O", 0.8589, 0.9043, 0.445], ["N", 0.4056, 0.3595, 0.4601], ["Mg", 0.5442, 0.6684, 0.9016], ["Hf", 0.6348, 0.6138, 0.5206], ["O", 0.5862, 0.8011, 0.6327], ["Mg", 0.6158, 0.8798, 0.5724], ["Mg", 0.7474, 0.0078, 0.6632], ["O", 0.1556, 0.9836, 0.7218], ["Mg", 0.3176, 0.8482, 0.9271], ["Hf", 0.9651, 0.5142, 0.5939], ["Mg", 0.7432, 0.2727, 0.9462], ["O", 0.0535, 0.2156, 0.6974], ["O", 0.1253, 0.4403, 0.7867], ["O", 0.1172, 0.9135, 0.8139], ["Mg", 0.1313, 0.2864, 0.5862], ["Mg", 0.8341, 0.5887, 0.9199], ["N", 0.19, 0.737, 0.8832], ["O", 0.0716, 0.5224, 0.4712], ["N", 0.4495, 0.7154, 0.8442], ["O", 0.3517, 0.9846, 0.9656], ["O", 0.0117, 0.9107, 0.5526], ["Hf", 0.7521, 0.6951, 0.6304], ["O", 0.619, 0.6209, 0.9851], ["Mg", 0.346, 0.1111, 0.582], ["Mg", 0.6113, 0.1641, 0.6046], ["O", 0.6596, 0.1384, 0.767], ["N", 0.788, 0.4631, 0.6033], ["Mg", 0.0883, 0.7666, 0.77], ["Mg", 0.0234, 0.0627, 0.8389], ["Hf", 0.7872, 0.9798, 0.7592], ["Hf", 0.3753, 0.6388, 0.5776], ["Hf", 0.7808, 0.3447, 0.5536], ["O", 0.2301, 0.5306, 0.9554], ["O", 0.7719, 0.9633, 0.5459], ["O", 0.8606, 0.8709, 0.9791], ["Hf", 0.9663, 0.4973, 0.8092], ["O", 0.2735, 0.7923, 0.5686], ["O", 0.1591, 0.1877, 0.7849], ["N", 0.8482, 0.8765, 0.6347], ["N", 0.3277, 0.983, 0.8786], ["O", 0.8865, 0.0875, 0.7981], ["O", 0.9072, 0.3628, 0.4448], ["O", 0.4012, 0.9351, 0.7903], ["Hf", 0.4928, 0.2793, 0.7784], ["O", 0.2693, 0.4124, 0.7067], ["O", 0.6152, 0.97, 0.8855], ["N", 0.9308, 0.636, 0.6509], ["O", 0.5917, 0.0687, 0.6826], ["O", 0.4985, 0.7662, 0.5391], ["N", 0.3786, 0.4103, 0.8028], ["O", 0.3363, 0.2687, 0.8853], ["N", 0.1452, 0.1262, 0.9691], ["Hf", 0.3517, 0.8704, 0.517], ["Mg", 0.1105, 0.9875, 0.5092], ["O", 0.1911, 0.266, 0.4771], ["Mg", 0.2402, 0.8409, 0.6933], ["O", 0.0105, 0.6643, 0.5578], ["O", 0.6428, 0.635, 0.7898], ["O", 0.7226, 0.7222, 0.9019], ["Mg", 0.3006, 0.5957, 0.8405], ["Mg", 0.0147, 0.2689, 0.4908], ["O", 0.7673, 0.4574, 0.9564], ["Mg", 0.1539, 0.3149, 0.7384], ["Mg", 0.8497, 0.5226, 0.6964], ["Mg", 0.6894, 0.2147, 0.7104], ["N", 0.9833, 0.0846, 0.4778], ["O", 0.5568, 0.0467, 0.4741], ["O", 0.5562, 0.3457, 0.7206], ["Mg", 0.3467, 0.4275, 0.9175], ["O", 0.8665, 0.5325, 0.7571], ["O", 0.5435, 0.1911, 0.8352], ["O", 0.9018, 0.3304, 0.8216], ["Mg", 0.9439, 0.308, 0.8877], ["O", 0.7039, 0.0164, 0.9591], ["O", 0.5257, 0.3037, 0.6343], ["O", 0.5345, 0.5791, 0.4694], ["O", 0.3767, 0.3801, 0.9815], ["N", 0.7969, 0.1563, 0.6175], ["Mg", 0.4698, 0.3605, 0.58], ["Mg", 0.6544, 0.4179, 0.6518], ["O", 0.2079, 0.4707, 0.8717], ["O", 0.9591, 0.5032, 0.8803], ["O", 0.6298, 0.8802, 0.7645], ["Hf", 0.4897, 0.6927, 0.6759], ["Hf", 0.9004, 0.0108, 0.5921], ["Mg", 0.6167, 0.5126, 0.7414], ["Mg", 0.1071, 0.8033, 0.589], ["Mg", 0.7845, 0.0436, 0.4896], ["Hf", 0.1074, 0.5931, 0.9123], ["O", 0.9654, 0.6878, 0.8142], ["O", 0.911, 0.9407, 0.8751], ["O", 0.2593, 0.5397, 0.5435], ["O", 0.3913, 0.8852, 0.4479], ["Mg", 0.2825, 0.3835, 0.5137], ["N", 0.2087, 0.7892, 0.4843], ["Mg", 0.8718, 0.7897, 0.5346], ["Mg", 0.5101, 0.007, 0.7375], ["Mg", 0.264, 0.0499, 0.7664], ["O", 0.1315, 0.7008, 0.7084]]}, "structure_after_r2scan": {"lattice_angstrom": [[10.88, 0.0, 0.0], [0.0, 10.88, 0.0], [0.0, 0.0, 31.498]], "sites_fractional": [["Si", 0.9723, 0.0063, 0.4312], ["Si", 0.2797, 0.2801, 0.4363], ["Si", 0.9985, 0.4794, 0.43], ["Si", 0.2621, 0.7869, 0.4346], ["Si", 0.4907, 0.9868, 0.4319], ["Si", 0.7824, 0.2757, 0.4307], ["Si", 0.4756, 0.482, 0.4358], ["Si", 0.7768, 0.7742, 0.4343], ["Si", 0.139, 0.376, 0.387], ["Si", 0.3746, 0.1281, 0.3919], ["Si", 0.1219, 0.889, 0.3906], ["Si", 0.363, 0.6239, 0.393], ["Si", 0.6283, 0.386, 0.3925], ["Si", 0.8703, 0.1317, 0.3838], ["Si", 0.6264, 0.8698, 0.3903], ["Si", 0.8811, 0.6269, 0.3917], ["Si", 0.0066, 0.2529, 0.3444], ["Si", 0.2512, 0.0057, 0.346], ["Si", 0.0039, 0.7525, 0.3469], ["Si", 0.2514, 0.5056, 0.3441], ["Si", 0.5045, 0.253, 0.348], ["Si", 0.7459, 0.9979, 0.3447], ["Si", 0.4965, 0.7449, 0.3476], ["Si", 0.7525, 0.5054, 0.3466], ["Si", 0.125, 0.125, 0.3022], ["Si", 0.375, 0.375, 0.3022], ["Si", 0.125, 0.625, 0.3022], ["Si", 0.375, 0.875, 0.3022], ["Si", 0.625, 0.125, 0.3022], ["Si", 0.875, 0.375, 0.3022], ["Si", 0.625, 0.625, 0.3022], ["Si", 0.875, 0.875, 0.3022], ["Si", 0.0, 0.0, 0.2591], ["Si", 0.25, 0.25, 0.2591], ["Si", 0.0, 0.5, 0.2591], ["Si", 0.25, 0.75, 0.2591], ["Si", 0.5, 0.0, 0.2591], ["Si", 0.75, 0.25, 0.2591], ["Si", 0.5, 0.5, 0.2591], ["Si", 0.75, 0.75, 0.2591], ["Si", 0.125, 0.375, 0.2159], ["Si", 0.375, 0.125, 0.2159], ["Si", 0.125, 0.875, 0.2159], ["Si", 0.375, 0.625, 0.2159], ["Si", 0.625, 0.375, 0.2159], ["Si", 0.875, 0.125, 0.2159], ["Si", 0.625, 0.875, 0.2159], ["Si", 0.875, 0.625, 0.2159], ["Si", 0.0, 0.25, 0.1727], ["Si", 0.25, 0.0, 0.1727], ["Si", 0.0, 0.75, 0.1727], ["Si", 0.25, 0.5, 0.1727], ["Si", 0.5, 0.25, 0.1727], ["Si", 0.75, 0.0, 0.1727], ["Si", 0.5, 0.75, 0.1727], ["Si", 0.75, 0.5, 0.1727], ["Si", 0.125, 0.125, 0.1295], ["Si", 0.375, 0.375, 0.1295], ["Si", 0.125, 0.625, 0.1295], ["Si", 0.375, 0.875, 0.1295], ["Si", 0.625, 0.125, 0.1295], ["Si", 0.875, 0.375, 0.1295], ["Si", 0.625, 0.625, 0.1295], ["Si", 0.875, 0.875, 0.1295], ["Si", 0.0064, 0.9926, 0.0848], ["Si", 0.2471, 0.2534, 0.0865], ["Si", 0.0013, 0.4967, 0.0841], ["Si", 0.2461, 0.7517, 0.0842], ["Si", 0.4992, 0.0006, 0.0858], ["Si", 0.7556, 0.2443, 0.0849], ["Si", 0.5015, 0.4982, 0.0879], ["Si", 0.7493, 0.7472, 0.0871], ["Si", 0.1165, 0.362, 0.0384], ["Si", 0.3778, 0.1345, 0.0448], ["Si", 0.1254, 0.8712, 0.0353], ["Si", 0.3743, 0.6201, 0.0446], ["Si", 0.6219, 0.3691, 0.045], ["Si", 0.8862, 0.1181, 0.0407], ["Si", 0.6178, 0.8652, 0.0434], ["Si", 0.8705, 0.6223, 0.0428], ["Si", 0.0263, 0.2079, 0.9889], ["Si", 0.2455, 0.0307, 1.0], ["Si", 0.968, 0.7536, 0.9937], ["Si", 0.274, 0.4701, 0.0043], ["Si", 0.4894, 0.2674, 0.9971], ["Si", 0.7704, 0.9675, 0.0055], ["Si", 0.514, 0.7171, 0.9987], ["Si", 0.723, 0.5113, 0.0028], ["O", 0.0511, 0.3741, 0.6368], ["O", 0.4636, 0.6169, 0.7379], ["Mg", 0.4142, 0.253, 0.6835], ["O", 0.4105, 0.1455, 0.7428], ["O", 0.6554, 0.375, 0.8015], ["O", 0.6018, 0.2583, 0.5502], ["N", 0.9118, 0.831, 0.7396], ["Mg", 0.0474, 0.0735, 0.7518], ["Hf", 0.5082, 0.7446, 0.7845], ["O", 0.8469, 0.0797, 0.7058], ["O", 0.0995, 0.1951, 0.8716], ["O", 0.1286, 0.866, 0.6479], ["Mg", 0.3086, 0.5222, 0.7569], ["O", 0.7524, 0.7298, 0.4835], ["O", 0.4625, 0.7495, 0.9508], ["Mg", 0.8197, 0.6935, 0.7749], ["Mg", 0.1635, 0.0517, 0.6665], ["Mg", 0.4669, 0.9735, 0.651], ["O", 0.5098, 0.0122, 0.5907], ["N", 0.6701, 0.5817, 0.6795], ["Mg", 0.0223, 0.7928, 0.8598], ["N", 0.3568, 0.6186, 0.6425], ["O", 0.2594, 0.6845, 0.7897], ["O", 0.7563, 0.2468, 0.8843], ["O", 0.5118, 0.4727, 0.8916], ["O", 0.3036, 0.2787, 0.5701], ["Mg", 0.2066, 0.5366, 0.673], ["Mg", 0.5545, 0.5077, 0.8313], ["Hf", 0.7677, 0.8878, 0.9121], ["Hf", 0.2863, 0.8379, 0.8396], ["N", 0.5567, 0.2197, 0.952], ["Mg", 0.5284, 0.0334, 0.9432], ["O", 0.7374, 0.2134, 0.4764], ["O", 0.7309, 0.7125, 0.566], ["N", 0.9865, 0.677, 0.9475], ["N", 0.9692, 0.3387, 0.5515], ["Mg", 0.4926, 0.0109, 0.8483], ["O", 0.2734, 0.0211, 0.5338], ["O", 0.8057, 0.3362, 0.6857], ["Hf", 0.9334, 0.2232, 0.6594], ["Mg", 0.5542, 0.221, 0.49], ["Mg", 0.1347, 0.6302, 0.513], ["Hf", 0.987, 0.7822, 0.6801], ["O", 0.329, 0.0998, 0.6485], ["O", 0.7355, 0.469, 0.5078], ["Mg", 0.2404, 0.1183, 0.911], ["Hf", 0.7499, 0.2263, 0.8216], ["O", 0.937, 0.2552, 0.9503], ["Mg", 0.5368, 0.2795, 0.8898], ["O", 0.0499, 0.1149, 0.6175], ["O", 0.4294, 0.8518, 0.6992], ["Hf", 0.2309, 0.304, 0.8374], ["O", 0.5199, 0.5211, 0.5641], ["O", 0.8602, 0.9009, 0.4456], ["N", 0.4053, 0.3564, 0.4612], ["Mg", 0.5478, 0.66, 0.9029], ["Hf", 0.6316, 0.6115, 0.5198], ["O", 0.5952, 0.7923, 0.6338], ["Mg", 0.6185, 0.8708, 0.5727], ["Mg", 0.7461, 0.9891, 0.6621], ["O", 0.175, 0.9616, 0.7266], ["Mg", 0.3181, 0.8402, 0.9286], ["Hf", 0.9682, 0.4963, 0.5953], ["Mg", 0.7469, 0.2654, 0.9475], ["O", 0.0684, 0.1894, 0.7038], ["O", 0.1293, 0.4264, 0.7891], ["O", 0.1198, 0.9028, 0.8169], ["Mg", 0.1218, 0.2667, 0.5886], ["Mg", 0.84, 0.5797, 0.9214], ["N", 0.1968, 0.7253, 0.8847], ["O", 0.0665, 0.523, 0.4721], ["N", 0.4579, 0.6998, 0.8438], ["O", 0.3512, 0.9803, 0.9662], ["O", 0.0136, 0.8987, 0.5527], ["Hf", 0.7589, 0.6763, 0.6285], ["O", 0.6204, 0.6148, 0.9872], ["Mg", 0.3469, 0.1029, 0.5841], ["Mg", 0.617, 0.1549, 0.6028], ["O", 0.6734, 0.1334, 0.7675], ["N", 0.7835, 0.471, 0.5989], ["Mg", 0.0934, 0.7612, 0.7703], ["Mg", 0.0252, 0.0467, 0.8443], ["Hf", 0.8003, 0.9772, 0.7568], ["Hf", 0.3767, 0.6346, 0.5783], ["Hf", 0.7768, 0.3474, 0.5497], ["O", 0.2361, 0.5245, 0.9569], ["O", 0.7736, 0.9579, 0.5463], ["O", 0.862, 0.8636, 0.9804], ["Hf", 0.9707, 0.4883, 0.8097], ["O", 0.2762, 0.7883, 0.5695], ["O", 0.1805, 0.1754, 0.7875], ["N", 0.8574, 0.8611, 0.6347], ["N", 0.3317, 0.9718, 0.8796], ["O", 0.9026, 0.0731, 0.7978], ["O", 0.9064, 0.3589, 0.4453], ["O", 0.4149, 0.9244, 0.7926], ["Hf", 0.4986, 0.2728, 0.7797], ["O", 0.2737, 0.4049, 0.7082], ["O", 0.6176, 0.9574, 0.8882], ["N", 0.9372, 0.6195, 0.6515], ["O", 0.597, 0.0541, 0.685], ["O", 0.4978, 0.7607, 0.5397], ["N", 0.384, 0.4027, 0.8046], ["O", 0.343, 0.2574, 0.8871], ["N", 0.1477, 0.1224, 0.9713], ["Hf", 0.3542, 0.8687, 0.5177], ["Mg", 0.1119, 0.9737, 0.5085], ["O", 0.1906, 0.263, 0.4782], ["Mg", 0.2506, 0.8211, 0.6953], ["O", 0.0126, 0.6519, 0.5606], ["O", 0.6541, 0.6269, 0.7903], ["O", 0.726, 0.7121, 0.9047], ["Mg", 0.3057, 0.5823, 0.841], ["Mg", 0.0143, 0.2627, 0.4907], ["O", 0.7696, 0.4509, 0.9581], ["Mg", 0.1632, 0.303, 0.7407], ["Mg", 0.8604, 0.5067, 0.6966], ["Mg", 0.688, 0.2052, 0.709], ["N", 0.9855, 0.0781, 0.4787], ["O", 0.5398, 0.042, 0.477], ["O", 0.5613, 0.3384, 0.7223], ["Mg", 0.3529, 0.4173, 0.9191], ["O", 0.8728, 0.5229, 0.7571], ["O", 0.5488, 0.18, 0.8357], ["O", 0.906, 0.3212, 0.8225], ["Mg", 0.9484, 0.3, 0.8884], ["O", 0.7077, 0.0112, 0.9605], ["O", 0.5333, 0.2931, 0.6352], ["O", 0.5242, 0.5816, 0.4703], ["O", 0.38, 0.3732, 0.9836], ["N", 0.7971, 0.1383, 0.6201], ["Mg", 0.4703, 0.3541, 0.5817], ["Mg", 0.6642, 0.4096, 0.6499], ["O", 0.2139, 0.4595, 0.874], ["O", 0.9635, 0.4947, 0.8812], ["O", 0.6463, 0.8731, 0.7658], ["Hf", 0.5001, 0.6841, 0.6767], ["Hf", 0.9026, 0.9997, 0.5925], ["Mg", 0.6285, 0.5034, 0.742], ["Mg", 0.1092, 0.7938, 0.59], ["Mg", 0.7937, 0.0394, 0.4909], ["Hf", 0.1133, 0.5831, 0.9137], ["O", 0.9698, 0.6783, 0.8149], ["O", 0.9147, 0.9273, 0.878], ["O", 0.2584, 0.5339, 0.5458], ["O", 0.3885, 0.8784, 0.4479], ["Mg", 0.2807, 0.3759, 0.5162], ["N", 0.2074, 0.7876, 0.4857], ["Mg", 0.8732, 0.7799, 0.5344], ["Mg", 0.5224, 0.9952, 0.7392], ["Mg", 0.2856, 0.039, 0.7677], ["O", 0.1382, 0.6833, 0.7093]]}, "definitions": "The barrier for holes is the channel's valence edge less the insulator's, and that for electrons is the insulator's conduction edge less the channel's. By our own rule, the glass's valence edge passes over one filled level for every 20 anions, which in oxides usually puts it 0.2 to 0.7 eV under the highest, and with nitrogen can put it further. Its conduction edge passes over up to as many empty levels that are spread over fewer than ten atoms.", "run_times": ["r²SCAN and HSE06 on the channel's crystal in our DFT code (8 atoms): 26 s on 16 vCPUs (Intel Xeon).", "melt, quench and vibrations of the glass with PET-MAD, 6 runs (124 atoms): 1,098 to 3,305 s each on 4 vCPUs (AMD EPYC, Intel Xeon).", "r²SCAN relaxation of the glass in our DFT code, 6 runs (124 atoms): 151 to 532 s each on 16 vCPUs (AMD EPYC, Intel Xeon).", "levels of the glass in our DFT code, once with HSE06 and twice with dielectric-dependent PBE0, 6 runs (124 atoms): 414 to 1,135 s each on 16 vCPUs (AMD EPYC, Intel Xeon).", "melt and quench of the insulator on the channel with PET-MAD, 10 runs (240 atoms): 863 to 1,317 s each on 16 vCPUs (AMD EPYC, Intel Xeon).", "r²SCAN relaxation of the stack in our DFT code, 10 runs (240 atoms): 145 to 435 s each on 16 vCPUs (AMD EPYC, Intel Xeon)."]}